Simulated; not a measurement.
{"formula": "Sr5Ni2Zn5", "space_group": "C2/m", "property": "Bader charges", "method": {"name": "r²SCAN, with Bader's analysis of the density", "program": "our DFT code", "known_error": "In our tests on over 100 crystals, our DFT code's and VASP's mean charges of an element differed by 0.01 e in the median, and by about 0.3 e at most, in perchlorates, where our DFT code's match a calculation with all the electrons."}, "notes": ["Sites are numbered by element in the order of the structure's list, and are given only where an element's atoms differ by 0.05 e or more.", "A Bader charge is not an oxidation state: in a salt it's usually smaller, and in an alloy it also counts how the atoms share the space.", "Our own script averages the atoms' charges, and gives any maximum of the density on a bond between two like atoms of a non-metal or metalloid to those atoms.", "Electrons between the atoms, as in an electride, count as an atom's unless the density has a maximum there."], "values": {"mean_charges_e": {"Sr": 1.27, "Ni": -0.96, "Zn": -0.89}, "charges_of_unlike_sites_e": {"Zn1": -0.98, "Zn2": -0.67, "Zn3": -1.07}, "mean_basin_volumes_Å3": {"Sr": 22.0, "Ni": 24.0, "Zn": 32.5}}, "structure": {"cell": {"a": 16.327, "b": 4.203, "c": 12.005, "beta": 128.87}, "sites": [["Sr", "2a", 0, 0, 0], ["Sr", "4i", 0.3078, 0, 0.4228], ["Sr", "4i", 0.3826, 0, 0.1836], ["Ni", "4i", 0.3884, 0, 0.7394], ["Zn", "2c", 0, 0, 0.5], ["Zn", "4i", 0.0719, 0, 0.3167], ["Zn", "4i", 0.297, 0, 0.8384]], "relaxed_in": "r²SCAN", "starting_structure": "a calculated one from the Alexandria database"}, "ground_state": {"method": "r²SCAN", "program": "our DFT code", "energy_above_hull_meV_per_atom": 67, "magnetic_order": "none"}, "run_times": {"this_property": ["Our DFT code, r²SCAN single point with Bader charges (12 atoms, 300 k-points): 48 s on 16 vCPUs (Intel Xeon)."]}}